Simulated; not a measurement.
{"formula": "Ge4SeS3", "space_group": "P-1", "property": "point defect", "of": {"defect": "S on Ge's site", "site": ["Ge", "2i", 0.2426, 0.8628, 0.3712]}, "method": {"name": "HSE06 supercell at one k-point, with the atoms relaxed from where r²SCAN+rVV10 left them after a search in PBEsol, and corrected for its size, with r²SCAN+rVV10's changes of energy in a larger supercell of 144 atoms", "program": "VASP 6.6.1, with our DFT code for the band gap and the permittivities, and pydefect 0.10.1 for the correction", "known_error": "This sort of defect wasn't checked systematically, but donors' levels deeper than 0.1 eV were 0.3 eV from measured ones on average, and anion vacancies' 0.5 eV; those tests had no larger supercell and no relaxation in the hybrid."}, "notes": ["Only the nearest neighbours are listed, so longer bonds may be left out. An element's sites are numbered in the order in which the structure lists them.", "The remaining notes are on the crystal's structure and ground state.", "The gap in r²SCAN+rVV10 is typically 20 to 30% too narrow, by our tests."], "values": {"host_band_gap_eV": 1.64, "stable_charges": [0, -2], "transition_levels": [{"charges": "0/-2", "above_valence_band_eV": 0.7, "below_conduction_band_eV": 0.94}]}, "structure": {"cell": {"a": 5.772, "b": 5.772, "c": 11.264, "alpha": 101.97, "beta": 101.65, "gamma": 101.43}, "sites": [["Ge", "2i", 0.114, 0.2517, 0.117], ["Ge", "2i", 0.2436, 0.624, 0.6295], ["Ge", "2i", 0.2426, 0.8628, 0.3712], ["Ge", "2i", 0.3783, 0.2492, 0.8776], ["Se", "2i", 0.2989, 0.2984, 0.3498], ["S", "2i", 0.194, 0.2135, 0.6569], ["S", "2i", 0.2077, 0.6945, 0.1495], ["S", "2i", 0.2967, 0.8087, 0.8512]], "relaxed_in": "r²SCAN+rVV10", "starting_structure": "an ordered model of a disordered alloy, made by putting other elements into a structure from the Materials Project or the Crystallography Open Database and relaxing it with the learned potential PET-OMat"}, "ground_state": {"method": "r²SCAN+rVV10", "program": "our DFT code", "energy_above_hull_meV_per_atom": 27, "magnetic_order": "none"}, "notes_on_the_results": {"notes": ["Charges from +2 to −2 were calculated, in a supercell of 64 atoms whose images lie 11.5 Å apart. There, at one mean-value k-point, away from Γ, VASP relaxed 49 defect structures with PBEsol, and then, with r²SCAN+rVV10, the best at each charge that the defect held. A relaxation stops, often at its first step in the second functional, once it is predicted to gain under 4 meV more in the first or 8 meV in the second, and that gain is counted. One that runs out of steps may have up to 50 meV left. The size correction (after Kumagai and Oba) uses a static permittivity of 17 to 21 by axis. Each of three sites of Ge had its own search through the charges. The numbers here are for the site Ge3, on which the defect costs least in r²SCAN+rVV10, to within 0.05 eV, at a charge of 0. Of the four sites that Ge has, only three were calculated.", "VASP then relaxed the perfect cell and five of the defect's structures in HSE06, on the same lattice but without dispersion forces. The perfect cell's atoms moved by up to 0.02 Å, which gained 0.02 eV, and the defect's structures were given the same moves beforehand. The valence-band top is the perfect cell's highest level, moved by r²SCAN's step from its k-point to the true top. The gap of 1.64 eV is HSE06's by our DFT code on r²SCAN's structure, plus the 0.01 eV by which relaxing widened it at the cell's k-point.", "With r²SCAN+rVV10, VASP also relaxed the states that are stable or nearly so in a larger supercell, of 144 atoms whose images lie 15.3 Å apart, and corrected them likewise. That changed their energies by −0.02 eV at +2, −0.04 eV at +1, −0.08 eV at 0, −0.10 eV at −1 and −0.13 eV at −2. HSE06 wasn't run in that cell, and its energies at those charges are given the same changes.", "As the Fermi level rises through the gap, the defect's charge goes from 0 to −2. (0/−2) lies 0.70 eV above the valence-band top and 0.94 eV below the conduction-band bottom. It takes more than one electron at once (negative U), and there the charge −1 lies 0.33 eV higher. No positive state was found to be stable in the gap (though the crossing (+1/0) lies only 0.07 eV inside the valence band).", "Counting from the valence-band top, the study from r²SCAN+rVV10's energies, in HSE06's gap of 1.63 eV on r²SCAN's structure, has (0/−2) at 0.64 eV.", "At a charge of 0, it has 1 S at 2.04 Å and 1 Se at 2.22 Å, where Ge had 2 S at 2.42 Å and 1 Se at 2.54 Å, and lies 0.6 Å off the site. At a charge of −2, it has 1 S at 2.01 Å and 1 Ge at 2.33 Å, where Ge had 2 S at 2.42 Å and 1 Se at 2.54 Å, and lies 1.6 Å off the site, and one S atom has moved 0.9 Å away from the defect's site.", "At a charge of +2 it can rearrange, but the best such structure that was found misses being stable by 0.19 eV where it comes nearest: it has 2 S at 2.02 to 2.09 Å and 1 Se at 2.28 Å, where Ge had 2 S at 2.42 Å and 1 Se at 2.54 Å, and lies 0.5 Å off the site.", "The defect's own relaxation in HSE06 gained 0.04 eV at +2, 0.02 eV at +1, 0.02 eV at 0, 0.02 eV at −1 and 0.02 eV at −2.", "The following capture's numbers are only for information, and aren't settled, since one of its two states isn't counted as stable. At a charge of −1 the defect can capture a hole from the valence-band top, which frees 1.04 eV. The atoms then move, by 5.7 amu^½ Å in mass-weighted distance, and give 0.76 eV to phonons, so the emission peaks at 0.28 eV. Of that relaxation, 0.06 eV is the correction for the cell's size, mostly for the ions' polarisation beyond it. The motion and its forces are only those within the cell. By the forces that set off that motion, the phonons' mean energy is 16 meV, and so the Huang–Rhys factor is 47. That makes the band 0.26 eV wide at half its height in the cold, and 0.47 eV at 300 K. The two states' parabolas cross 0.02 eV up, which is the classical barrier to capture without light. Any error in HSE06's gap passes into these energies. This capture is at the level (0/−1), 1.04 eV above the valence-band top and 0.61 eV below the conduction-band bottom. That isn't among the levels above, since the state at a charge of −1 misses being stable by 0.33 eV where it comes nearest. In that state, with one unpaired electron and 71% of the atoms' spin on one S and one Se, it has 1 S at 2.01 Å and 1 Se at 2.72 Å, where Ge had 2 S at 2.42 Å and 1 Se at 2.54 Å, and lies 0.7 Å off the site.", "The levels on the other sites are only for information, and are from r²SCAN+rVV10's energies in the first supercell, counted from HSE06's valence-band top. On Ge1 it costs 0.02 eV less in mid-gap, and has (0/−2) at 0.66 eV. On Ge4 it costs 0.34 eV more in mid-gap, and has no level in the gap."]}, "run_times": {"this_property": ["Our DFT code, r²SCAN single point, 2 runs (16 atoms): 17 s (32 k-points) and 72 s (120 k-points) on 4 vCPUs (Intel Xeon).", "Our DFT code, r²SCAN single point with band energies (16 atoms, 32 k-points, bands at 139 k-points): 3 s on one H100 GPU.", "Our DFT code, r²SCAN single point with band energies, 3 runs (16 atoms): from 23 s (32 k-points, bands at 15 k-points) to 30 s (64 k-points, bands at 4 k-points) on 4 vCPUs (Intel Xeon), summing to 81 s.", "Our DFT code, HSE06 single point with band energies (16 atoms, 60 k-points, bands at 6 k-points): 4.5 min on 32 vCPUs (AMD EPYC).", "Our DFT code, r²SCAN DFPT Γ-point phonons, permittivity and Born charges with their ground state (16 atoms, 84 k-points, further k-points of its own for the field's response): 2.9 min on 16 vCPUs (AMD EPYC).", "pydefect, finite-size charge corrections, 49 runs: 2 to 3 s each on 4 vCPUs, summing to 1.8 min.", "Its runs, timed or not, include those on the perfect crystal, and the semilocal search for the defect's structures."]}}